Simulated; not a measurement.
{"formula": "YNbRu2", "space_group": "P4/mmm", "property": "relaxed structure and formation energy", "method": {"name": "r²SCAN", "program": "dft", "known_error": "On alloys and other crystals with few anions or none in our tests, it missed measured formation enthalpies by 0.05 eV per atom and volumes by 1.5% on average. Its competing phases and elements may have used any of our builds. Put on one zero, their energies agreed within 0.13 meV per atom in nine of ten, but about one magnetic run in fifty ended in another state."}, "notes": ["A learned potential took the relaxation's first steps, and DFT finished it. No distortion of lower symmetry was looked for, except any that an order of spins or orbitals brings, so the crystal may be unstable against one.", "The hull is built from a list of measured and predicted phases of these elements, in the same method. Most of those were relaxed by a learned potential and then loosely by DFT, which in a few left the potential's cell as it was.", "In our tests the cohesive energies of 22 transition metals missed by 0.4 eV per atom on average, and a compound carries its elements' errors in proportion.", "The states at the Fermi level are averaged over about 0.1 eV.", "The formation energy is relative to hcp Y (ferromagnetic in r²SCAN, unlike the real metal; the moments lower that metal by about 40 meV per Y atom), bcc Nb and hcp Ru."], "structure": {"cell": {"a": 3.227, "c": 6.77}, "sites": [["Y", "1a", 0, 0, 0], ["Nb", "1b", 0, 0, 0.5], ["Ru", "2h", 0.5, 0.5, 0.2809]], "relaxed_in": "r²SCAN", "before_relaxation": {"source": "a calculated one from the Open Quantum Materials Database", "space_group": "P4/mmm", "cell": {"a": 3.243, "c": 6.772}, "sites": [["Y", "1a", 0, 0, 0], ["Nb", "1b", 0, 0, 0.5], ["Ru", "2h", 0.5, 0.5, 0.2789]]}}, "values": {"formation_energy_eV_per_atom": -0.375, "energy_above_hull_meV_per_atom": 0, "cohesive_energy_eV_per_atom": 6.16, "band_gap_eV": 0.0, "states_at_fermi_level_per_eV_per_atom": 0.41, "unenhanced_sommerfeld_coefficient_mJ_per_K2_per_mol_of_atoms": 0.96, "density_g_per_cm3": 9.04, "volume_Å3_per_atom": 17.63, "magnetic_order": "none", "dimensions_of_bonding": 3, "is_polar": false, "nearest_neighbours_Å": {"Nb–Ru": 2.72, "Y–Ru": 2.97}, "neighbours": {"Y": "8 Ru at 2.97 Å, 4 Y at 3.23 Å and 2 Nb at 3.39 Å", "Nb": "8 Ru at 2.72 Å, 4 Nb at 3.23 Å and 2 Y at 3.39 Å", "Ru": "4 Nb at 2.72 Å, 5 Ru (1 at 2.97 and 4 at 3.23 Å) and 4 Y at 2.97 Å"}, "lowest_mixture_of_other_formulas": [{"formula": "Y2NbRu3", "space_group": "Pmmm", "share_of_atoms": 0.75, "formation_energy_eV_per_atom": -0.382, "structure_is_from": "our own calculations"}, {"formula": "NbRu", "space_group": "Immm", "share_of_atoms": 0.25, "formation_energy_eV_per_atom": -0.309, "structure_is_by_analogy": true}], "energy_above_that_mixture_meV_per_atom": -12}, "notes_on_the_results": {"notes": ["Learned potentials relaxed some other structures of this formula and put them higher, and DFT didn't calculate them. The nearest is in space group Fm-3m, and is estimated to lie about 60 meV per atom higher.", "The relaxed crystal is itself among the listed phases, one from OQMD.", "No lower state came from starting with parallel spins. The first, coarse run had moments, which died in the relaxation."]}, "run_times": {"relaxation_and_ground_state": ["The learned potential PET-MAD, first guess at the structure, which DFT may not use (4 atoms): 14 s on 4 vCPUs (AMD EPYC).", "r²SCAN single point (4 atoms, 128 k-points, spin-polarised): 6 s on 4 vCPUs (AMD EPYC).", "r²SCAN relaxation (4 atoms, 512 k-points, spin-polarised, 7 steps): 20 s on 4 vCPUs (AMD EPYC).", "r²SCAN relaxation (4 atoms, 512 k-points, spin-polarised, 7 steps): 26 s on 4 vCPUs (AMD EPYC).", "r²SCAN relaxation (4 atoms, 3,072 k-points, 5 steps): 12 s on 16 vCPUs (AMD EPYC).", "r²SCAN single point, 3 runs (4 atoms, 432 k-points, light settings): from 5 s to 8 s (spin-polarised) on 4 vCPUs (AMD EPYC), summing to 20 s.", "r²SCAN single point with band energies (4 atoms, 576 k-points, bands at 277 k-points): 11 s on 4 vCPUs (AMD EPYC).", "Together these used 9.7 vCPU-minutes."]}}